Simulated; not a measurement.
{"formula": "SiC", "space_group": "F-43m", "property": "the elastic constants, and the bulk, shear and Young's moduli, in a hybrid", "method": {"name": "small strains in a hybrid, starting from the crystal as relaxed in B3LYP", "program": "dft", "run_in": "B3LYP", "as_run": ["The DFT code strained the relaxed crystal in B3LYP. Its stresses are corrected for a coarse k-mesh by runs of r²SCAN."], "in_general": "The crystal is strained slightly along each independent direction, in the hybrid that relaxed it and its own magnetic order. Each cell's atoms are relaxed on a coarse k-mesh, and r²SCAN's change of stress on a fine one corrects for that, except in a magnetic or correlated insulator, or where a strain nearly closes r²SCAN's gap. The moduli are Hill's means at 0 K. The DFT code relaxes the crystal and each strained cell's atoms, and gives the stresses. Our own scripts combine them and fit the constants."}, "notes": ["The DFT code strained the relaxed crystal in B3LYP. Its stresses are corrected for a coarse k-mesh by runs of r²SCAN."], "values": {"bulk_modulus_in_GPa": 218, "shear_modulus_in_GPa": 204, "Young's_modulus_in_GPa": 467}, "structure": {"cell": {"a": 4.375}, "sites": [["Si", "4a", 0, 0, 0], ["C", "4c", 0.25, 0.25, 0.25]], "relaxed_in": "B3LYP", "starting_structure": "a measured one from the Crystallography Open Database"}, "notes_on_the_results": {"notes": ["Elastic constants in GPa (atoms relaxed under strains of about 1%): C₁₁ = 411, C₁₂ = 122, C₄₄ = 257.", "A polycrystal, by Hill's mean: bulk modulus 218 GPa, shear modulus 204 GPa, Young's modulus 467 GPa, Poisson's ratio 0.14.", "Held at the hybrid's lattice and not its own, and with its atoms relaxed, r²SCAN gives a bulk modulus of 216 GPa and a shear modulus of 200 GPa."]}, "run_times": {"this_calculation": ["r²SCAN relaxation in a fixed cell for the elastic constants, 3 runs (2 atoms, 10×10×10 k-mesh): from 1 s (1 step) to 6 s (3 steps) on 4 vCPUs (AMD EPYC), summing to 11 s.", "B3LYP relaxation in a fixed cell for the elastic constants, 2 runs (2 atoms, 6×6×6 k-mesh, 3 steps): 5 s each on 16 vCPUs (AMD EPYC).", "r²SCAN single point for the elastic constants, 4 runs (2 atoms): from 1 s (6×6×6 k-mesh) to 3 s (10×10×10 k-mesh) on 4 vCPUs (AMD EPYC), summing to 7 s.", "Together these used 3.9 vCPU-minutes."]}}